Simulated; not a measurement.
{"series": "Exchange of Cl in MoCl4(thf)2 with a co-reactant, in the gas", "what_changes": "the co-reactant", "about": "These values are gathered from the members' own records, and the series may have further members that aren't given here. A pair of members is compared in the methods that have both. The methods disagree on it if two put it in opposite orders, each by more than any stated margin, and it's otherwise too close to tell if one is within that margin. Signs are counted likewise. A percentage is null where the mean size is within the margin. Agreement between methods doesn't show that they're right.", "quantities": [{"quantity": "the reaction's enthalpy at 298 K, in kJ/mol", "methods_and_checks": ["Single points, in Gaussian bases, on PBE0-D3(BJ) structures, with shared vibrational and spin–orbit terms. CCSD(T) is in a triple-zeta basis, with MP2's correction to quadruple zeta. A member may never have been made. The check that follows covers only the members that are marked as within it. On 30 measured exchange enthalpies (nearly all the mean, per ligand, of replacing all of a centre's halides, methyls or hydrides with HF or water), ωB97M-V is off by a mean of 5 kJ/mol (11%), and passes the marks that were set beforehand."], "members": [{"member": "H2, which leaves H on the centre and gives H–Cl", "ωB97M-V": 107.3, "PBE0-D3(BJ)": 113.0, "r²SCAN-D4": 122.6, "ωB97M(2)": 117.3}, {"member": "SiH4, which leaves H on the centre and gives SiH3–Cl", "ωB97M-V": 33.5, "PBE0-D3(BJ)": 41.2, "r²SCAN-D4": 45.2, "ωB97M(2)": 45.3}, {"member": "NH3, which leaves NH2 on the centre and gives H–Cl", "ωB97M-V": 23.4, "PBE0-D3(BJ)": 32.3, "r²SCAN-D4": 35.0, "ωB97M(2)": 26.3}], "agreement": {"margin": 4.0, "all methods": {"on_each_member's_sign": {"agree": 3, "disagree": 0}, "on_each_pair's_order": {"agree": 3, "disagree": 0}}, "PBE0-D3(BJ) against ωB97M-V": {"on_each_member's_sign": {"agree": 3, "disagree": 0}, "on_each_pair's_order": {"agree": 3, "disagree": 0}, "mean_difference": 7.43, "mean_absolute_difference_as_percent_of_the_mean_size": 13.6, "mean_absolute_difference_in_changes_between_members_as_percent_of_their_mean_size": 3.8}, "r²SCAN-D4 against ωB97M-V": {"on_each_member's_sign": {"agree": 3, "disagree": 0}, "on_each_pair's_order": {"agree": 3, "disagree": 0}, "mean_difference": 12.9, "mean_absolute_difference_as_percent_of_the_mean_size": 23.5, "mean_absolute_difference_in_changes_between_members_as_percent_of_their_mean_size": 4.4}, "ωB97M(2) against ωB97M-V": {"on_each_member's_sign": {"agree": 3, "disagree": 0}, "on_each_pair's_order": {"agree": 3, "disagree": 0}, "mean_difference": 8.23, "mean_absolute_difference_as_percent_of_the_mean_size": 15.0, "mean_absolute_difference_in_changes_between_members_as_percent_of_their_mean_size": 10.6}}}, {"quantity": "the saddle point's enthalpy over the separate reactants at 298 K, in kJ/mol", "methods_and_checks": ["Single points, in Gaussian bases, on PBE0-D3(BJ) structures, with shared vibrational and spin–orbit terms. CCSD(T) is in a triple-zeta basis, with MP2's correction to quadruple zeta. A member may never have been made. The check that follows covers only the members that are marked as within it. A check on 9 measured activation energies (of β-hydride elimination from alkyls of B, Al and Ga, and of the decay of SiH4, Si2H6 and GeH4) missed its marks, as only 5 gave a saddle in PBE0. With ωB97M-V added for such saddles, 9 of the same cases give one, and ωB97M-V is off by a mean of 10 kJ/mol (6.3%), and most on Si2H6, whose saddle lies under its products. Its changes between like molecules are 83% off, and too few are clear for a verdict. Any complex of the two reactants isn't calculated here. Where a Lewis acid meets a base such as NH3 or H2O, the barrier from their complex can be higher by 100 kJ/mol or more."], "members": [{"member": "H2, which leaves H on the centre and gives H–Cl", "note": "Oxidative addition followed by reductive elimination, a common path on a centre with d electrons to spare, wasn't searched.", "ωB97M-V": 131.3, "PBE0-D3(BJ)": 128.1, "r²SCAN-D4": 128.0, "ωB97M(2)": 139.4}, {"member": "SiH4, which leaves H on the centre and gives SiH3–Cl", "note": "Oxidative addition followed by reductive elimination, a common path on a centre with d electrons to spare, wasn't searched.", "ωB97M-V": 73.2, "PBE0-D3(BJ)": 77.5, "r²SCAN-D4": 80.1, "ωB97M(2)": 82.8}], "agreement": {"margin": 4.0, "all methods": {"on_each_member's_sign": {"agree": 2, "disagree": 0}, "on_each_pair's_order": {"agree": 1, "disagree": 0}}, "PBE0-D3(BJ) against ωB97M-V": {"on_each_member's_sign": {"agree": 2, "disagree": 0}, "on_each_pair's_order": {"agree": 1, "disagree": 0}, "mean_difference": 0.55, "mean_absolute_difference_as_percent_of_the_mean_size": 3.7, "mean_absolute_difference_in_changes_between_members_as_percent_of_their_mean_size": 12.9}, "r²SCAN-D4 against ωB97M-V": {"on_each_member's_sign": {"agree": 2, "disagree": 0}, "on_each_pair's_order": {"agree": 1, "disagree": 0}, "mean_difference": 1.8, "mean_absolute_difference_as_percent_of_the_mean_size": 5.0, "mean_absolute_difference_in_changes_between_members_as_percent_of_their_mean_size": 17.6}, "ωB97M(2) against ωB97M-V": {"on_each_member's_sign": {"agree": 2, "disagree": 0}, "on_each_pair's_order": {"agree": 1, "disagree": 0}, "mean_difference": 8.85, "mean_absolute_difference_as_percent_of_the_mean_size": 8.7, "mean_absolute_difference_in_changes_between_members_as_percent_of_their_mean_size": 2.6}}}]}